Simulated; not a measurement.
{"material": "amorphous Ge₂₇Sb₂₅Ga₁₇Te₃₁", "family": "selector and phase-change alloys", "design": {"base": "Sb", "second": "Te", "second_percent": 31, "third": "Ge", "third_percent": 27, "fourth": "Ga", "fourth_percent": 17}, "nominal_atomic_percent": {"Ga": 17.0, "Ge": 27.0, "Sb": 25.0, "Te": 31.0}, "method": "One cell of this glass, which learned potentials quenched from the melt and DFT then relaxed. One cell's values scatter about the glass's. The melts were cooled under a load, which was chosen to bring six trial glasses near their measured densities. So fast a quench leaves more disorder than a real glass has, and the composition may really crystallise or unmix. VASP then calculated the cells in r²SCAN+rVV10 at one k-point, without spin. A cell counts as relaxed if no force is over 0.15 eV/Å. A learned potential proposes how the ions follow a strain or a field, and directions in which it slides are pinned. That can leave one cell's modulus a fifth too high. The moduli are Voigt's averages, an upper bound. Neighbours are counted within 0.4 Å of the sum of their covalent radii but not across four-membered rings, and their means are over the atoms. The mean bond length averages each kind of bond's median. The formation energy is from the elements' crystals and molecules, whose runs had their own cutoff and k-meshes, with no correction. The electrons' responses are plain r²SCAN's. The spectrum is of independent electrons on a finer mesh, with the empty bands raised by HSE06's shift. Tauc's line is fitted where α is 100,000 to 400,000 per cm. The index is at 1550 nm, from that spectrum alone. The index leaves out the defects' absorption, below the Tauc gap or under 0.25 eV in r²SCAN. A nearly gapless cell's index can be a fifth from the others'.", "check_against_measurements": {"summary": "Against measurements on chalcogenide films and glasses, this method's mean error, and its root-mean-square error in a change, were: density 3% low and 4% (32 cases, and 1 with no value); Young's modulus 14% low and 20% (32 cases); index 7% high and 11% (18 cases); dielectric constant κ 4% high and 24% (8 cases, and 2 with no value); Tauc gap 22% low and 29% (27 cases). Over amorphous materials of all sorts, they were 1% high and 2% for 50 bond lengths, and 1% high and 13% for 53 coordination numbers. Between like materials the Tauc gap did no better than predicting no change. There were too few cases to judge dielectric constant κ. No formation energy or thermal conductivity was compared.", "properties": {"density": {"bar": "met", "least_change_taken_as_resolved": "10%"}, "Young's modulus": {"bar": "missed, with an error in a change of 20%, against a bar of 13% and 44% for predicting no change", "least_change_taken_as_resolved": "22%"}, "refractive index": {"bar": "missed, with an error in a change of 11%, against a bar of 3.5% and 22% for predicting no change", "least_change_taken_as_resolved": "13%"}, "mean bond length": {"bar": "missed, with an error in a change of 2.7% among films, against a bar of 2% and 22% for predicting no change", "least_change_taken_as_resolved": "4%"}, "mean coordination number": {"bar": "missed, with an error in a change of 13% (15% among films), against a bar of 10% and 69% for predicting no change", "least_change_taken_as_resolved": "17%"}}, "failed": {"Tauc gap, between like materials": "an error in a change of 29%, against a bar of 9% and 24% for predicting no change"}}, "atoms_in_the_cell": {"Ga": 17, "Ge": 27, "Sb": 25, "Te": 31}, "density_g_per_cm3": 5.626, "youngs_modulus_gpa": 36.81, "mean_coordination": 3.34, "mean_bond_length_angstrom": 2.687, "formation_energy_ev_per_atom": -0.002, "bulk_modulus_gpa": 27.249, "shear_modulus_gpa": 14.437, "failures": [], "structure_from_the_learned_potential": {"cubic_cell_side_angstrom": 14.412, "positions_angstrom": {"Ga": [[12.784, 6.131, 9.084], [11.021, 13.22, 11.304], [5.201, 9.788, 9.475], [5.949, 1.88, 7.141], [14.19, 4.731, 5.564], [11.564, 1.608, 4.535], [8.807, 7.51, 8.057], [10.41, 0.241, 9.378], [2.258, 6.373, 4.068], [9.792, 11.333, 14.185], [9.68, 3.941, 10.6], [11.694, 7.825, 0.305], [9.693, 10.185, 3.451], [2.215, 1.753, 13.374], [8.78, 9.618, 10.921], [11.73, 4.572, 2.724], [4.049, 6.367, 11.273]], "Ge": [[14.135, 6.059, 12.746], [2.968, 6.64, 9.047], [1.73, 11.827, 10.037], [0.611, 7.306, 9.374], [7.614, 0.584, 4.145], [13.339, 2.788, 11.517], [11.98, 3.887, 9.785], [5.038, 2.933, 1.917], [3.202, 8.008, 2.582], [0.764, 14.223, 12.985], [8.104, 1.591, 12.838], [5.36, 8.404, 11.514], [13.813, 4.238, 1.43], [9.951, 14.208, 4.943], [2.776, 8.305, 0.207], [10.88, 8.088, 4.197], [0.361, 12.755, 4.511], [12.78, 11.644, 8.136], [3.22, 4.692, 7.61], [11.139, 9.074, 10.506], [4.044, 5.349, 5.405], [5.141, 3.422, 4.33], [1.914, 12.083, 12.587], [6.132, 3.147, 12.568], [11.428, 14.309, 13.563], [4.707, 3.165, 8.803], [5.631, 4.563, 10.595]], "Sb": [[6.06, 10.45, 2.564], [12.199, 10.388, 0.561], [0.829, 10.287, 14.396], [1.475, 3.617, 11.584], [7.579, 2.986, 5.297], [2.87, 1.567, 9.875], [13.571, 0.252, 10.968], [0.382, 13.644, 8.467], [12.021, 2.501, 13.931], [5.567, 4.863, 0.185], [11.405, 8.15, 8.014], [5.636, 13.425, 5.035], [7.77, 7.578, 12.281], [5.797, 7.561, 2.76], [3.645, 8.759, 7.556], [11.135, 12.471, 3.204], [1.696, 12.07, 2.194], [5.689, 7.407, 5.641], [4.592, 13.595, 1.415], [6.89, 1.056, 1.484], [4.587, 12.673, 12.947], [2.968, 5.767, 13.642], [4.446, 1.109, 12.181], [7.933, 5.864, 10.02], [13.361, 8.93, 3.36]], "Te": [[3.079, 10.261, 3.909], [7.72, 9.932, 8.514], [0.842, 3.598, 7.657], [4.89, 9.632, 13.786], [10.334, 2.38, 2.29], [0.929, 9.781, 8.349], [1.191, 4.035, 3.43], [14.143, 6.863, 0.976], [11.64, 4.245, 5.365], [2.217, 12.625, 6.338], [8.319, 6.5, 5.729], [12.886, 11.072, 5.287], [11.511, 6.943, 12.118], [12.682, 11.125, 11.064], [2.801, 1.491, 1.563], [9.586, 13.628, 0.966], [13.608, 13.927, 0.65], [0.914, 8.205, 11.819], [7.487, 10.768, 4.941], [3.824, 1.379, 5.353], [11.974, 1.9, 8.102], [4.265, 12.272, 9.518], [8.57, 12.005, 11.962], [8.29, 1.729, 9.982], [10.128, 6.582, 2.059], [6.739, 13.841, 7.568], [9.56, 3.848, 13.289], [8.436, 9.581, 1.109], [0.306, 7.351, 5.585], [14.087, 0.845, 4.672], [10.218, 12.885, 7.358]]}}, "structure_relaxed_by_dft": {"cubic_cell_side_angstrom": 14.414, "positions_angstrom": {"Ga": [[13.063, 5.878, 8.856], [10.852, 13.042, 11.248], [5.26, 9.71, 9.473], [5.883, 1.884, 7.164], [14.128, 4.807, 5.462], [11.548, 1.597, 4.556], [8.887, 7.449, 7.962], [10.345, 0.129, 9.342], [2.244, 6.434, 4.085], [9.766, 11.234, 14.132], [9.571, 3.84, 10.552], [11.886, 7.796, 0.258], [9.791, 10.163, 3.445], [2.113, 1.926, 13.479], [8.838, 9.41, 10.895], [11.835, 4.484, 2.592], [4.046, 6.342, 11.295]], "Ge": [[14.344, 6.023, 12.887], [2.983, 6.695, 9.104], [1.721, 11.743, 10.167], [0.653, 7.291, 9.528], [7.58, 0.682, 4.161], [13.265, 2.765, 11.44], [11.863, 3.816, 9.7], [5.06, 3.059, 1.962], [3.21, 8.113, 2.605], [0.72, 14.338, 13.089], [8.016, 1.535, 12.84], [5.43, 8.339, 11.532], [13.987, 4.146, 1.333], [9.88, 14.225, 4.972], [2.874, 8.38, 0.179], [11.004, 8.058, 4.255], [0.443, 12.946, 4.587], [12.65, 11.411, 8.138], [3.155, 4.768, 7.641], [11.217, 8.875, 10.524], [4.014, 5.44, 5.448], [5.097, 3.505, 4.388], [1.9, 12.194, 12.701], [6.1, 3.145, 12.534], [11.339, 14.245, 13.484], [4.601, 3.153, 8.795], [5.563, 4.552, 10.574]], "Sb": [[6.104, 10.493, 2.485], [12.256, 10.409, 0.595], [0.898, 10.435, 0.142], [1.371, 3.657, 11.495], [7.53, 3.061, 5.392], [2.756, 1.569, 9.863], [13.54, 0.225, 11.001], [0.232, 13.431, 8.55], [11.93, 2.428, 13.887], [5.657, 4.914, 0.154], [11.536, 8.018, 7.997], [5.584, 13.455, 4.931], [7.814, 7.389, 12.259], [5.802, 7.614, 2.803], [3.609, 8.802, 7.548], [11.08, 12.58, 3.144], [1.877, 12.285, 2.297], [5.705, 7.494, 5.69], [4.669, 13.733, 1.389], [6.951, 1.225, 1.527], [4.617, 12.769, 12.884], [3.055, 5.787, 13.697], [4.29, 1.186, 12.208], [7.885, 5.772, 9.914], [13.45, 9.071, 3.304]], "Te": [[3.076, 10.345, 3.995], [7.787, 9.842, 8.505], [0.649, 3.857, 7.714], [5.016, 9.677, 13.753], [10.373, 2.292, 2.196], [0.913, 9.775, 8.455], [1.256, 4.035, 3.454], [14.257, 6.831, 1.102], [11.584, 4.279, 5.252], [2.229, 12.81, 6.53], [8.341, 6.581, 5.569], [12.957, 11.182, 5.215], [11.615, 6.799, 12.183], [12.656, 11.032, 11.13], [2.839, 1.551, 1.649], [9.471, 13.534, 0.895], [13.484, 13.985, 0.691], [0.967, 8.276, 11.94], [7.533, 10.904, 4.853], [3.75, 1.42, 5.322], [11.897, 1.782, 8.042], [4.295, 12.204, 9.676], [8.457, 11.806, 11.93], [8.204, 1.61, 9.949], [10.305, 6.603, 2.024], [6.621, 13.812, 7.517], [9.485, 3.81, 13.244], [8.452, 9.466, 1.1], [0.276, 7.412, 5.554], [14.118, 1.016, 4.633], [10.197, 12.789, 7.309]]}}, "run_times": ["melt and quench on a learned NEP in LAMMPS, and an anneal on PET-MAD-S 1.6, 6 runs (100 atoms): 735 to 1,017 s each on 4 vCPUs (AMD EPYC, Intel Xeon).", "r²SCAN+rVV10 relaxation in VASP, 6 runs (100 atoms): 487 to 1,175 s each on 16 vCPUs (AMD EPYC, Intel Xeon).", "r²SCAN response to a field in VASP, with no result, 2 runs: 95 to 123 s each on 16 vCPUs (AMD EPYC).", "r²SCAN+rVV10 elastic constants in VASP, 6 runs (100 atoms): 646 to 3,573 s each on 16 vCPUs (AMD EPYC, Intel Xeon).", "HSE06 levels in VASP, 4 runs (100 atoms): 206 to 276 s each on 16 vCPUs (AMD EPYC).", "r²SCAN optical spectrum in VASP, 4 runs (100 atoms): 412 to 598 s each on 16 vCPUs (AMD EPYC, Intel Xeon).", "r²SCAN response to a field in VASP, 2 runs (100 atoms): 3,277 to 3,364 s each on 16 vCPUs (AMD EPYC, Intel Xeon).", "r²SCAN+rVV10 force constants in VASP (100 atoms): 623 s on 16 vCPUs (AMD EPYC)."]}